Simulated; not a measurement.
{"formula": "BAsO3", "space_group": "P-1", "property": "lattice thermal conductivity", "of": {"temperature_K": 300}, "method": {"name": "the phonons' Boltzmann equation by relaxation times, with three-phonon and isotope scattering, and wave-like tunnelling between branches, on forces from r²SCAN+rVV10", "program": "The DFT code and phono3py 4.13, with our own scripts for the force constants", "known_error": "In our tests near 300 K, some in PBEsol, crystals that were too anharmonic for this method or had imaginary modes came out at 0.3 to 4 times the measured value."}, "notes": ["The crystal is taken as perfectly ordered, and any mixing of its elements on one kind of site, as in a solid solution, would usually lower the conductivity, and greatly if their masses differ widely.", "An element's sites are numbered in the order in which the structure lists them.", "Wavevectors q are in the reciprocal axes of the conventional cell.", "The remaining notes are on the crystal's structure and ground state.", "The gap in r²SCAN+rVV10 is typically 20 to 30% too narrow, by our tests."], "caution": "Some of these results are doubtful; see the notes after them.", "values": {"conductivity_W_per_m_K": null}, "structure": {"cell": {"a": 4.592, "b": 4.781, "c": 5.868, "alpha": 82.52, "beta": 75.18, "gamma": 87.81}, "sites": [["B", "2i", 0.2062, 0.0171, 0.2176], ["As", "2i", 0.2925, 0.3212, 0.7677], ["O", "2i", 0.0134, 0.7991, 0.3297], ["O", "2i", 0.1164, 0.2457, 0.0822], ["O", "2i", 0.497, 0.0069, 0.2392]], "relaxed_in": "r²SCAN+rVV10", "starting_structure": "a calculated one from the Alexandria database"}, "ground_state": {"method": "r²SCAN+rVV10", "program": "dft", "energy_above_hull_meV_per_atom": 59, "magnetic_order": "none"}, "notes_on_the_results": {"notes": ["The conductivity isn't settled, since the fitted force constants give imaginary phonons, among them a long sound wave of 3i cm⁻¹ at q = (1/12, 0, 0) (in the Brillouin zone of P-1), with 56% of its kinetic energy on As and 36% on O (12% on O1 and 12% on O2), which may be the fit's error or a real instability.", "With the imaginary modes simply left out, phono3py gives 4.9 W/(m K) at 300 K, as a mean over directions, with principal values from 2.0 to 9.9. That is by relaxation times and tunnelling, and without four-phonon scattering. It may be far off, and counts as no value. In our test in DFT, five real crystals with modes of up to 110i cm⁻¹ came out at 0.3 to 1.9 times their measured conductivities.", "A separate calculation of its harmonic spectrum, by frozen waves, found no imaginary mode at its own wavevectors.", "The remaining notes are on the crystal's structure and ground state.", "Another structure of this formula, one from OQMD in space group P2_1/c, whose strongest bonds, judged by their lengths, form layers, lies 15 meV per atom below the crystal."]}, "run_times": {"this_property": ["Drawing of randomly displaced supercells: 2 s on 4 vCPUs (Intel Xeon).", "r²SCAN+rVV10 single point, 80 runs: from 4 s (50 atoms, 9 k-points) to 19 s (50 atoms, 2×2×2 k-mesh) on 16 vCPUs, summing to 9.6 min.", "r²SCAN+rVV10 single point, 66 runs: from 10 s (40 atoms, 4 k-points) to 23 s (40 atoms, 9 k-points) on 4 vCPUs (Intel Xeon), summing to 17 min.", "r²SCAN DFPT permittivity and Born charges with their ground state (10 atoms, 75 k-points, further k-points of its own for the field's response): 16 s on 16 vCPUs (Intel Xeon).", "phono3py, harmonic phonons, after a fit of force constants to given forces (10 atoms, 891 q-points): 2.0 min on 16 vCPUs (AMD EPYC).", "phono3py, phonon Boltzmann transport by relaxation times with three-phonon scattering, after a fit of force constants to given forces (10 atoms, 891 q-points): 6.4 min on 16 vCPUs (AMD EPYC).", "Together these used 6.0 vCPU-hours."]}}